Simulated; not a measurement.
{"formula": "CrSi2", "space_group": "P6_222", "property": "a calculation that gave no result", "of": {"calculation": "a core-hole calculation", "settings": {"element": "Cr", "functional": "hse06"}}, "method": {"name": "a core-hole calculation in HSE06, for the crystal as relaxed in r²SCAN", "program": "dft"}, "notes": ["The remaining notes are on the crystal's structure and ground state.", "A real form can lie above another if it is made at high pressure or temperature. DFT can also misrank two forms, as r²SCAN puts rutile above anatase, and hcp Co above bcc.", "r²SCAN puts the magnetic metals Cr, Fe and Co too low in energy beside many of their compounds, so one that has been made can seem unstable, most of all where that element is among its competing phases.", "In an intermetallic compound, boride, carbide or silicide of a transition metal, the gap in r²SCAN can be too wide as well as too narrow."], "caution": "The crystal's structure or ground state is in some doubt; see the notes after the results.", "structure": {"cell": {"a": 4.365, "c": 6.314}, "sites": [["Cr", "3c", 0.5, 0, 0], ["Si", "6i", 0.1662, 0.3324, 0]], "relaxed_in": "r²SCAN", "starting_structure": "a measured one from the Crystallography Open Database"}, "ground_state": {"method": "r²SCAN", "program": "dft", "energy_above_hull_meV_per_atom": 21, "magnetic_order": "none"}, "notes_on_the_results": {"notes": ["The DFT code gave no binding energy, since with the hole the supercell's moments or occupations changed by more than it allows for a hole.", "The remaining notes are on the crystal's structure and ground state.", "The crystal lies 21 meV per atom above another structure of this formula, one from the Materials Project in space group I4/mmm."]}, "run_times": {"this_calculation": ["HSE06 single point (9 atoms, 144 k-points): 18 s on 16 vCPUs (AMD EPYC).", "r²SCAN DFPT permittivity and Born charges with their ground state (9 atoms, 384 k-points, further k-points of its own for the field's response): 17 s on 16 vCPUs (AMD EPYC).", "pydefect, image-charge correction: 2 s on 4 vCPUs (Intel Xeon).", "HSE06 ΔSCF core-level binding energy from a ground state and a spin-polarised core-hole run, with its final state rejected (72 atoms, 18 k-points): 2.3 h on 32 vCPUs (AMD EPYC).", "Together these used 73 vCPU-hours."]}}